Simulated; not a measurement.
{"formula": "Na2BiPuO6", "space_group": "R3", "property": "effective masses", "method": {"name": "r²SCAN without spin–orbit coupling or phonons, as the bare bands' conductivity masses, averaged over each edge's carriers at 300 K", "program": "The DFT code and BoltzTraP2 26.3.1", "known_error": "We have no test on magnets or on bands as narrow as its electrons', whose masses depend strongly on the functional, and whose real carriers often hop as small polarons."}, "notes": ["A carrier's mass is the harmonic mean over directions.", "The distance to the next band is the least at one k-point, among the states within 0.1 eV of the edge.", "The masses are averaged over magnetic domains.", "The moments are held in their order, which a real crystal may have lost at 300 K. Another order, even of nearly the same energy, can halve or double a heavy mass.", "In reality an actinide's 5f bands are much changed by spin–orbit coupling and by correlation, which are left out, so the figures for any edge that is made of them are only a rough guide.", "The remaining notes are on the crystal's structure and ground state.", "A partly filled 5f shell has several states in r²SCAN, and a calculation can end in one that is up to 0.1 eV per atom above the lowest, with another gap and another ranking of the magnetic orders.", "r²SCAN puts the filled 5f levels of plutonium too high and the empty ones too low, so the real gap may be much wider than r²SCAN's, as it was by 1.5 to 2 eV in our tests of three dioxides.", "The ground state's two gaps alone don't show whether spin–orbit coupling has inverted the bands.", "With spin–orbit coupling a gap in r²SCAN is usually too narrow, unless the bands are inverted, so it needn't be nearer the real one than the gap without.", "r²SCAN can choose the wrong magnetic order, or give one to a crystal that really has none."], "caution": "The crystal's structure or ground state is in some doubt; see the notes after the results.", "values": {"electron_mass_mₑ": 6.0, "electron_masses_by_direction_mₑ": {"in the ab plane": 6.7, "along c": 5.0}, "electron_density_of_states_mass_mₑ": 8.7, "effective_density_of_conduction_states_at_300_K_per_cm3": 6.5e+20, "distance_to_the_next_conduction_band_of_its_spin_eV": 0.01, "hole_mass_mₑ": 1.3, "hole_masses_by_direction_mₑ": {"in the ab plane": 2.6, "along c": 0.66}, "hole_density_of_states_mass_mₑ": 1.5, "effective_density_of_valence_states_at_300_K_per_cm3": 4.8e+19, "distance_to_the_next_valence_band_of_its_spin_eV": 0.25}, "structure": {"cell": {"a": 5.786, "c": 14.779}, "sites": [["Na", "3a", 0, 0, 0], ["Na", "3a", 0, 0, 0.4946], ["Bi", "3a", 0, 0, 0.2235], ["Pu", "3a", 0, 0, 0.7185], ["O", "9b", 0.0203, 0.4076, 0.4594], ["O", "9b", 0.0778, 0.7101, 0.3037]], "relaxed_in": "r²SCAN", "starting_structure": "a calculated one from the Alexandria database"}, "ground_state": {"method": "r²SCAN", "program": "dft", "energy_above_hull_meV_per_atom": 49, "magnetic_order": "antiferromagnetic"}, "notes_on_the_results": {"notes": ["The magnetic cell is twice as large as the crystal's primitive cell. That folds the bands, so the next band can be the same one, brought from another wavevector.", "The remaining notes are on the crystal's structure and ground state.", "The ground state's moments on plutonium are the spins alone, without the orbital moments that spin–orbit coupling brings. The real moments on plutonium, and their order, may be quite different, or they may vanish."]}, "run_times": {"this_property": ["r²SCAN single point with band energies, 5 runs (20 atoms, 200 k-points, spin-polarised): from 2.2 min (bands at 99 k-points) to 4.0 min (bands at 267 k-points) on 16 vCPUs (AMD EPYC), summing to 17 min.", "BoltzTraP2, band interpolation and Boltzmann transport (20 atoms, 16 bands, 622 irreducible k-points): 16 s on 4 vCPUs (AMD EPYC).", "Together these used 4.6 vCPU-hours."]}}